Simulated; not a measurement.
{"formula": "CoSe", "space_group": "P6_3/mmc", "property": "shifts of the vibrations at Γ with pressure", "method": {"name": "harmonic modes at Γ, from force constants by displacements in r²SCAN, in cells with 2% less and more volume, with the shape and atoms relaxed, in the same magnetic order", "program": "The DFT code, with our own scripts for the modes and their slopes", "known_error": "In our only test on a metal, Sb, the slope was nearly twice the measured one, while in 14 insulators without moments, half of 62 measured slopes, all under 10 cm⁻¹ per GPa, were met within 0.4."}, "notes": ["A Grüneisen parameter is −d ln ν/d ln V, and a slope is that times the frequency over the bulk modulus, both at zero pressure and 0 K.", "In our tests, two codes' Grüneisen parameters differed by up to 0.15 for lines above 170 cm⁻¹, and mostly by up to 0.4 for those from 90 to 150, and none under 90 was compared. For a line near 90 cm⁻¹ that pressure softens fast, they were −5.9 and −4.4.", "In our tests on 20 non-magnetic metals in r²SCAN, 1.5 times the k-points along each axis changed the highest line's Grüneisen parameter by 3% or less in 18, and by 10 and 14% in the other two.", "The k-points can move a metal's low modes far: in our tests a denser mesh raised one by half in one metal, and made a large imaginary one real in another.", "The remaining notes are on the crystal's structure and ground state.", "A real form can lie above another if it is made at high pressure or temperature. DFT can also misrank two forms, as r²SCAN puts rutile above anatase, and hcp Co above bcc.", "A non-collinear magnetic order, of which none was calculated, may be lower.", "Without a U, r²SCAN can turn an insulating sulfide or selenide with moments into a metal, as r²SCAN did GaV₄S₈ in our tests, though most such metals had no gap in HSE06 either.", "r²SCAN can give a metal moments that are too large, or that the real one lacks, and can choose the wrong order."], "caution": "Some of these results are doubtful; see the notes after them.", "structure": {"cell": {"a": 3.737, "c": 5.175}, "sites": [["Co", "2a", 0, 0, 0], ["Se", "2c", "1/3", "2/3", 0.25]], "relaxed_in": "r²SCAN", "starting_structure": "a calculated one from the Materials Project"}, "values": {"highest_mode_slope_cm-1_per_GPa": 3.8, "highest_mode_gruneisen_parameter": 1.73, "least_gruneisen_parameter_of_modes_from_50_cm-1": 1.4, "modes": [{"frequency_cm-1": 135, "symmetry": "E2u", "allowed_in": "neither Raman nor infrared", "gruneisen_parameter": 1.4, "slope_cm-1_per_GPa": 2.0, "kinetic_energy_and_motion": "Co 100%"}, {"frequency_cm-1": 139, "symmetry": "A2u", "allowed_in": "infrared", "gruneisen_parameter": 2.7, "slope_cm-1_per_GPa": 3.9, "kinetic_energy_and_motion": "Co 57%, Se 43%"}, {"frequency_cm-1": 157, "symmetry": "E2g", "allowed_in": "Raman", "gruneisen_parameter": 1.7, "slope_cm-1_per_GPa": 2.7, "kinetic_energy_and_motion": "Se 100%"}, {"frequency_cm-1": 160, "symmetry": "B1g", "allowed_in": "neither Raman nor infrared", "gruneisen_parameter": 1.9, "slope_cm-1_per_GPa": 3.0, "kinetic_energy_and_motion": "Se 100%"}, {"frequency_cm-1": 188, "symmetry": "B2u", "allowed_in": "neither Raman nor infrared", "gruneisen_parameter": 4.16, "slope_cm-1_per_GPa": 8.0, "kinetic_energy_and_motion": "Co 100%"}, {"frequency_cm-1": 217, "symmetry": "E1u", "allowed_in": "infrared", "gruneisen_parameter": 1.73, "slope_cm-1_per_GPa": 3.8, "kinetic_energy_and_motion": "Co 57%, Se 43%; stretches Co–Se"}], "bulk_modulus_GPa": 98, "percent_change_of_axes_for_1_percent_of_volume": {"a": 0.36, "c": 0.27}}, "ground_state": {"method": "r²SCAN", "program": "dft", "energy_above_hull_meV_per_atom": 85, "magnetic_order": "ferromagnetic"}, "notes_on_the_results": {"notes": ["If it's really a metal, free electrons largely hide the infrared lines.", "A separate calculation of its harmonic spectrum, by frozen waves, found no imaginary mode at its own wavevectors.", "The remaining notes are on the crystal's structure and ground state.", "The crystal lies 85 meV per atom above another structure of this formula, one built by analogy with a form of MnSe, in space group F-43m."]}, "run_times": {"this_property": ["r²SCAN relaxation in a fixed cell, 7 runs (4 atoms, 4,212 k-points, spin-polarised, 1 step): 7 to 24 s each on 16 vCPUs (AMD EPYC), summing to 1.7 min.", "r²SCAN finite-difference Γ-point phonons with their ground state, 3 runs (4 atoms, 3,900 k-points, spin-polarised): 2.6 to 3.2 min each on 16 vCPUs, summing to 8.5 min.", "Together these used 2.7 vCPU-hours."]}}